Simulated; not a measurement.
{"material": "amorphous SiO₂/largely crystalline HfO₂ with an oxide layer of 75% Gd and 25% Ca", "family": "dipole layers between amorphous silica and largely crystalline hafnia", "design": {"dopant": "Gd", "codopant": "Ca", "share": 25}, "added_cations_1e14_per_cm2": {"Ca": 1.81, "Gd": 5.44}, "method": "Learned potentials made this structure. NEP89 quenched the two films, and PET-MAD relaxed them, and then, with every mass set to 25 u, melted the middle of the stack at 5000 K, held it at 3200 K for 4.5 ps, cooled it to 1400 K in 9 ps and then to 100 K, and relaxed it. r²SCAN in VASP at 420 eV (PAW, Γ point, dipole correction) then relaxed it for up to 12 steps, towards 0.12 eV/Å. Atoms tagged 0 stayed where the potentials put them, and those tagged 2 moved as one body. A threshold shift is the vacuum step of a blank, which is the same stack with a layer of HfO₂, less this stack's. The learned potential is poor for open 4f shells, so it melted Y in place of Gd, and only the DFT relaxation tells the two apart. There Gd is trivalent, with its 4f electrons held in the core, so their levels are left out of the gap. Our DFT code has no PAW file of Eu, Gd or Yb with 4f in the core, so VASP calculated these cells. The undoped ones are our DFT code's.", "check_against_measurements": "This method missed its check: for six elements, differences between mean shifts were 0.32 V off, where 0.25 was allowed and predicting no change gives 0.44. That supports a large change's direction, and not its size. The other quantities are unchecked. No measured shift was compared for Ca. Measured with Gd alone, in other stacks: about −0.35 V from a cap of unknown dose, though +0.11 V without the gate's silicon overlayer (Caraveo-Frescas et al., Applied Physics Letters, 2012).", "limits": "There is no silicon channel, gate metal or fixed charge, and the layer was put at the interface by hand. The potentials have no explicit long-range electrostatics. PET-MAD's energies favour large dipoles more than r²SCAN's do, so it probably exaggerates differences between layers. The slab's free faces can set its gap. The melt's height is fixed by an assumed volume for each oxide, which the added thickness mostly repeats.", "note": "This is one small glass. Its step scatters from glass to glass by 0.6 to 1.2 V, depending on the layer, so only the mean of many is a prediction. A state's shares are of its weight inside VASP's PAW spheres, and another division would give other shares.", "zero_of_the_shifts": "The blank only adds HfO₂ to HfO₂, which should shift nothing, yet its vacuum step lies 0.26 ± 0.05 V from that of the stack with no layer, for an unknown cause. So the zero of these shifts is unsure by about that much, and those from the blank were mostly more negative than the measured ones.", "threshold_shift_of_all_cells_V": {"mean": -0.67, "standard_error": 0.079, "cells": 127, "mean_from_the_stack_with_no_layer": -0.409}, "r2SCAN": {"vacuum_step_hafnia_less_silica_eV": -1.313, "slab_gap_eV": 4.345, "highest_filled_state_shares": {"O": 0.91, "Si": 0.0, "Hf": 0.04, "Ca": 0.01, "Gd": 0.03}, "lowest_empty_state_shares": {"O": 0.22, "Si": 0.0, "Hf": 0.76, "Ca": 0.0, "Gd": 0.01}, "threshold_shift_V": -0.149, "largest_force_left_eV_per_angstrom": 0.07, "dopants": {"Ca": {"effective_coordination_number": 4.98, "oxygen_bond_angstrom": 2.385, "share_of_its_oxygens_on_Si": 0.33, "share_of_its_oxygens_on_Hf": 0.67}, "Gd": {"effective_coordination_number": 5.38, "oxygen_bond_angstrom": 2.304, "share_of_its_oxygens_on_Si": 0.37, "share_of_its_oxygens_on_Hf": 0.63}}, "Si_O_Si_bridges": 44, "oxygens_on_one_Si": 9, "O_O_bonds": 0}, "structure_from_the_learned_potentials": {"cell_angstrom": [10.5, 10.5, 29.0], "elements": "O Si O O O O O O O O O O O Si Si Si O O Si Si O O O O Si Si O Si Si O Si O Si O O O O Si O Si Si O O O Si O O O O O Si O O O O O O O Si O Si O Si O O Si Si Si Si O O O Hf O O Hf Hf O O O O O O O O O O O O Hf O O O Hf O Hf O O O O O O Hf O Hf O O Hf Hf Hf O O Hf O O O Hf Hf O O O O Hf O Hf Hf O Hf O Hf O Hf O O Hf Hf O O O Hf O O O Hf Ca Gd O O O O Gd O Gd O O Gd O O Ca O Gd Gd O", "tags": "0110011100010000110011011111000110010011100000101001011000011110001100111112112222211121222111121121222111221121222211221121212211222112221112121111111111111111111", "positions_angstrom": [[9.02, 7.674, 6.003], [9.838, 7.961, 11.276], [1.738, 4.733, 9.155], [6.569, 7.898, 8.613], [5.704, 0.952, 7.655], [2.251, 8.55, 12.472], [0.074, 7.154, 12.573], [2.479, 1.972, 9.298], [7.184, 9.766, 6.065], [5.627, 4.313, 5.437], [6.888, 3.154, 7.322], [9.636, 1.994, 11.608], [9.786, 10.264, 5.963], [10.114, 6.482, 6.341], [3.222, 9.884, 6.283], [6.782, 3.162, 5.693], [10.495, 9.494, 11.348], [0.42, 7.258, 10.126], [4.653, 4.762, 6.703], [9.652, 3.538, 5.978], [5.795, 6.079, 10.397], [2.4, 6.26, 11.129], [3.261, 10.345, 7.835], [5.771, 2.511, 9.724], [6.08, 5.543, 11.902], [1.645, 6.335, 9.645], [2.252, 10.016, 10.221], [8.605, 4.737, 13.309], [9.175, 4.836, 8.6], [6.327, 1.685, 5.203], [5.993, 0.391, 6.131], [7.343, 9.832, 10.469], [1.558, 9.799, 11.664], [0.166, 2.249, 5.836], [3.303, 5.57, 6.278], [5.94, 3.904, 11.96], [5.41, 5.811, 7.668], [2.508, 6.942, 6.695], [5.928, 9.179, 12.657], [4.979, 2.931, 11.068], [7.796, 8.728, 9.343], [2.224, 7.022, 8.288], [3.272, 8.268, 6.203], [9.987, 6.098, 7.933], [8.67, 9.215, 6.494], [1.891, 0.118, 5.662], [8.588, 7.658, 10.257], [4.352, 3.371, 7.539], [7.728, 0.502, 12.975], [10.084, 5.055, 5.531], [0.534, 0.724, 6.365], [9.717, 4.2, 9.959], [1.067, 7.062, 5.984], [1.562, 0.564, 12.652], [5.155, 6.256, 12.994], [8.748, 9.251, 8.115], [8.274, 3.358, 5.122], [9.363, 3.619, 7.561], [5.638, 2.512, 8.128], [3.738, 3.852, 10.598], [7.381, 9.672, 12.125], [2.166, 6.36, 13.876], [10.196, 3.417, 11.281], [4.597, 10.316, 5.563], [0.81, 0.624, 7.995], [6.348, 6.304, 8.868], [2.32, 3.445, 9.945], [1.758, 6.95, 12.464], [2.168, 0.381, 8.885], [7.698, 5.417, 8.864], [8.573, 8.574, 12.55], [1.361, 3.292, 11.276], [0.672, 6.196, 17.719], [7.223, 9.463, 20.016], [0.528, 4.564, 16.503], [1.978, 0.797, 23.446], [1.975, 9.439, 19.53], [9.678, 5.542, 18.858], [3.727, 7.196, 23.877], [3.727, 10.003, 23.818], [7.226, 10.005, 23.826], [7.229, 1.946, 23.876], [3.728, 4.754, 23.823], [0.337, 9.805, 15.066], [7.142, 3.796, 20.138], [4.581, 5.65, 19.183], [8.967, 4.8, 21.87], [3.272, 0.753, 19.411], [8.976, 7.522, 22.062], [8.976, 0.8, 23.448], [5.476, 10.048, 21.864], [4.49, 1.843, 12.133], [1.935, 7.146, 19.175], [5.329, 10.297, 19.683], [8.599, 1.611, 19.326], [1.978, 6.048, 23.45], [8.49, 3.386, 17.409], [9.111, 5.459, 14.68], [8.966, 10.049, 21.864], [4.14, 8.413, 15.395], [7.225, 4.756, 23.831], [5.476, 4.8, 21.869], [5.478, 0.799, 23.45], [6.414, 1.354, 16.016], [5.298, 3.683, 19.291], [3.834, 8.798, 20.186], [3.727, 1.944, 23.876], [0.228, 3.385, 22.35], [9.11, 10.223, 19.752], [2.781, 5.54, 19.976], [1.975, 4.796, 21.868], [9.075, 10.165, 17.662], [3.729, 8.634, 22.347], [1.978, 2.27, 22.058], [5.478, 7.521, 22.064], [1.975, 10.045, 21.863], [5.496, 7.899, 14.078], [9.009, 3.803, 19.427], [0.225, 10.004, 23.816], [0.228, 7.196, 23.876], [0.02, 7.418, 16.345], [0.266, 3.15, 20.229], [0.228, 8.633, 22.346], [0.131, 8.866, 20.234], [7.227, 3.39, 22.353], [0.417, 0.228, 16.863], [7.229, 7.198, 23.878], [3.728, 3.385, 22.35], [1.943, 4.426, 18.622], [7.871, 1.428, 17.365], [0.229, 1.945, 23.875], [8.976, 6.05, 23.453], [5.48, 2.272, 22.064], [4.432, 3.373, 17.537], [9.677, 3.545, 15.568], [5.478, 6.049, 23.454], [8.978, 2.273, 22.062], [0.226, 4.754, 23.821], [5.084, 9.7, 17.864], [1.877, 2.262, 19.248], [3.573, 3.384, 20.26], [1.977, 7.519, 22.06], [8.156, 3.309, 13.982], [7.227, 8.639, 22.35], [6.223, 2.012, 13.811], [4.46, 1.212, 16.91], [0.597, 2.721, 14.347], [9.928, 4.512, 12.433], [5.901, 1.612, 18.791], [2.606, 6.312, 16.697], [9.16, 7.681, 14.643], [9.396, 1.501, 15.923], [2.527, 2.385, 13.199], [0.642, 0.59, 19.166], [7.107, 7.738, 15.087], [2.017, 8.019, 15.354], [3.667, 2.466, 15.017], [7.617, 5.686, 12.453], [4.275, 7.605, 17.708], [1.89, 9.398, 17.468], [9.865, 0.941, 13.473], [2.68, 4.055, 16.358], [1.742, 1.936, 17.231]]}, "structure_after_r2SCAN": {"cell_angstrom": [10.5, 10.5, 29.0], "elements": "O Si O O O O O O O O O O O Si Si Si O O Si Si O O O O Si Si O Si Si O Si O Si O O O O Si O Si Si O O O Si O O O O O Si O O O O O O O Si O Si O Si O O Si Si Si Si O O O Hf O O Hf Hf O O O O O O O O O O O O Hf O O O Hf O Hf O O O O O O Hf O Hf O O Hf Hf Hf O O Hf O O O Hf Hf O O O O Hf O Hf Hf O Hf O Hf O Hf O O Hf Hf O O O Hf O O O Hf Ca Gd O O O O Gd O Gd O O Gd O O Ca O Gd Gd O", "tags": "0110011100010000110011011111000110010011100000101001011000011110001100111112112222211121222111121121222111221121222211221121212211222112221112121111111111111111111", "positions_angstrom": [[9.02, 7.674, 6.003], [9.828, 7.932, 11.286], [1.736, 4.701, 9.081], [6.569, 7.898, 8.613], [5.704, 0.952, 7.655], [2.261, 8.408, 12.432], [0.058, 7.082, 12.555], [2.49, 1.951, 9.312], [7.184, 9.766, 6.065], [5.627, 4.313, 5.437], [6.888, 3.154, 7.322], [9.629, 1.946, 11.51], [9.786, 10.264, 5.963], [10.114, 6.482, 6.341], [3.222, 9.884, 6.283], [6.782, 3.162, 5.693], [10.523, 9.454, 11.387], [0.42, 7.247, 10.12], [4.653, 4.762, 6.703], [9.652, 3.538, 5.978], [5.767, 6.069, 10.384], [2.374, 6.153, 11.068], [3.261, 10.345, 7.835], [5.813, 2.556, 9.708], [6.033, 5.542, 11.895], [1.616, 6.301, 9.602], [2.254, 9.961, 10.188], [8.55, 4.746, 13.303], [9.175, 4.836, 8.6], [6.327, 1.685, 5.203], [5.993, 0.391, 6.131], [7.363, 9.837, 10.439], [1.61, 9.695, 11.644], [0.166, 2.249, 5.836], [3.303, 5.57, 6.278], [5.899, 3.908, 11.964], [5.41, 5.811, 7.668], [2.508, 6.942, 6.695], [5.925, 9.15, 12.584], [5.0, 2.901, 11.048], [7.803, 8.719, 9.332], [2.224, 7.022, 8.288], [3.272, 8.268, 6.203], [9.987, 6.098, 7.933], [8.67, 9.215, 6.494], [1.891, 0.118, 5.662], [8.588, 7.642, 10.249], [4.352, 3.371, 7.539], [7.716, 0.49, 12.936], [10.084, 5.055, 5.531], [0.534, 0.724, 6.365], [9.719, 4.231, 9.958], [1.067, 7.062, 5.984], [1.666, 0.456, 12.631], [5.085, 6.246, 12.974], [8.748, 9.251, 8.115], [8.274, 3.358, 5.122], [9.363, 3.619, 7.561], [5.638, 2.512, 8.128], [3.704, 3.786, 10.639], [7.376, 9.668, 12.085], [2.151, 6.147, 13.786], [10.158, 3.394, 11.256], [4.597, 10.316, 5.563], [0.81, 0.624, 7.995], [6.348, 6.304, 8.868], [2.299, 3.437, 9.92], [1.729, 6.808, 12.412], [2.168, 0.381, 8.885], [7.698, 5.417, 8.864], [8.573, 8.574, 12.526], [1.316, 3.303, 11.226], [0.722, 6.065, 17.603], [7.299, 9.31, 19.801], [0.559, 4.475, 16.359], [2.055, 0.657, 23.185], [2.056, 9.333, 19.302], [9.717, 5.403, 18.686], [3.804, 7.056, 23.616], [3.804, 9.863, 23.557], [7.303, 9.865, 23.565], [7.306, 1.806, 23.615], [3.804, 4.613, 23.562], [0.324, 9.689, 14.946], [7.208, 3.642, 19.922], [4.67, 5.503, 18.946], [9.044, 4.66, 21.609], [3.339, 0.634, 19.153], [9.053, 7.381, 21.801], [9.054, 0.659, 23.187], [5.553, 9.908, 21.603], [4.576, 1.732, 12.036], [2.026, 7.025, 18.987], [5.424, 10.166, 19.466], [8.663, 1.456, 19.122], [2.055, 5.908, 23.189], [8.507, 3.264, 17.24], [9.105, 5.446, 14.663], [9.043, 9.909, 21.603], [4.11, 8.475, 15.251], [7.302, 4.616, 23.57], [5.553, 4.66, 21.608], [5.556, 0.658, 23.189], [6.44, 1.19, 15.886], [5.368, 3.538, 19.065], [3.907, 8.683, 19.951], [3.804, 1.804, 23.615], [0.305, 3.244, 22.089], [9.178, 10.069, 19.518], [2.886, 5.423, 19.756], [2.052, 4.655, 21.607], [9.103, 10.027, 17.449], [3.806, 8.494, 22.086], [2.055, 2.129, 21.797], [5.554, 7.381, 21.804], [2.052, 9.904, 21.602], [5.474, 7.902, 14.005], [9.062, 3.657, 19.23], [0.302, 9.863, 23.555], [0.305, 7.056, 23.615], [0.042, 7.355, 16.329], [0.339, 3.02, 19.984], [0.305, 8.493, 22.085], [0.209, 8.737, 19.981], [7.304, 3.249, 22.092], [0.455, 0.152, 16.712], [7.306, 7.057, 23.617], [3.805, 3.245, 22.089], [2.008, 4.323, 18.433], [7.902, 1.294, 17.19], [0.306, 1.804, 23.614], [9.053, 5.91, 23.192], [5.557, 2.131, 21.803], [4.449, 3.22, 17.354], [9.699, 3.47, 15.443], [5.555, 5.909, 23.193], [9.054, 2.133, 21.801], [0.303, 4.614, 23.56], [5.212, 9.542, 17.677], [1.951, 2.153, 19.027], [3.649, 3.255, 20.024], [2.054, 7.378, 21.799], [8.099, 3.317, 13.966], [7.304, 8.498, 22.089], [6.186, 1.989, 13.776], [4.421, 1.025, 16.736], [0.624, 2.654, 14.225], [9.856, 4.462, 12.42], [5.962, 1.48, 18.615], [2.664, 6.234, 16.531], [9.101, 7.69, 14.691], [9.468, 1.418, 15.794], [2.578, 2.342, 13.045], [0.697, 0.475, 18.942], [7.007, 7.683, 15.106], [2.0, 7.939, 15.203], [3.788, 2.365, 14.824], [7.563, 5.711, 12.462], [4.393, 7.47, 17.509], [1.977, 9.348, 17.259], [9.9, 0.818, 13.369], [2.736, 4.0, 16.122], [1.795, 1.827, 17.033]]}, "run_times": ["melt and quench of 2 cells with the learned potential PET-MAD, 64 runs (163 atoms): 2,271 to 5,568 s each on 4 vCPUs (AMD EPYC, Intel Xeon).", "r²SCAN relaxation in VASP, 127 runs (163 atoms): 936 to 10,244 s each on 16 vCPUs (AMD EPYC, Intel Xeon).", "HSE06 single point in VASP, 4 runs (163 atoms): 1,462 to 2,427 s each on 16 vCPUs (AMD EPYC, Intel Xeon)."]}